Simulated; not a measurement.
{"title": "A matched pair for the selective deposition of HfO₂: HfCp(NMe₂)₃, with no inhibitor, on Cu(111) and on chlorinated cristobalite", "precursor": "HfCp(NMe₂)₃ [(cyclopentadienyl)tris(dimethylamido)hafnium]", "series": ["Selective deposition: each precursor, with no inhibitor, on two surfaces. The first is bare Cu(111), and the second is α-cristobalite SiO₂(101) with 4.9 Cl per nm²", "Selective deposition: HfCp(NMe₂)₃ [(cyclopentadienyl)tris(dimethylamido)hafnium], with no inhibitor, on two surfaces. The first is bare Cu(111), and the second is each member in turn"], "method": "Plane-wave PAW DFT, on periodic slabs. Learned potentials quenched any glass and proposed the poses and paths, and r²SCAN+rVV10 refined the lowest, so it gives the structures, bond lengths and charges. The other functionals' energies are single points on those structures, with hybrids only where the slab has a gap. A lower pose or path may exist, and only a few sorts of first reaction were searched.", "known_errors": "Such calculations failed our test of whether they predict a measured selectivity. A kinetic rule, which we fixed beforehand, turned their energies into a call of growth on one surface, on the other, or with no selectivity. It was right for 22 of 50 published cases (44%), where always saying “no selectivity” is right for 25. Of the 25 selective cases it got 6 and had 3 backwards, and it called 9 of the other 25 selective. Where all the functionals agreed it was right for 19 of 38. On 24 further cases it got 11, as does that same guess. This tests the slabs, the energies and that rule together, and says nothing of any one energy's accuracy. The simpler comparisons of rates that are given here weren't tested themselves, and neither they nor the methods' agreement should be read as a forecast of whether or where a film grows. Each surface is one small, ideal patch, which is taken to stay as it is. A rate is that of the most reactive site that was found, however scarce, so a face with few such sites can seem as reactive as one with many. Steps, grain boundaries, dirt, later reactions, the precursor's decomposition in the gas and the growth of nuclei are left out, so a ratio of first steps' rates isn't a film's selectivity. This method's transition states missed our check against measurements: r²SCAN+rVV10 put 18 of 19, mostly of small molecules on silicon and metals, lower against the gas than experiments do, and was off by 0.38 eV on average (76% of their mean size, or 3.7 decades in a rate at 250 °C), and rev-vdW-DF2 by 0.30 eV (59%). A second check judged r²SCAN+rVV10's mean errors by pass marks that we fixed beforehand. Its measurements are mostly of small molecules, and its desorptions mostly of weakly bound ones, near 200 K. The 55 free-energy barriers to desorption from metals were 22% off, mostly too high, which passes, but is no better than guessing one value for all (rev-vdW-DF2 was 30% off, mostly too low, and misses). Without Au and Ag r²SCAN+rVV10's error is 32%, which would miss. The 31 on bare oxides and graphite were 18% off, which passes (rev-vdW-DF2 was 29% off, and misses). The 20 prefactors of desorption were 1.5 decades off, mostly too high, which only just passes, but is no better than guessing one value for all. The 16 free-energy barriers to a first reaction on metals were 26% off, mostly too low, which misses (rev-vdW-DF2 was 26% off, mostly too low, and misses). The 14 free-energy barriers to a layer's decomposition on metals were 51% off, mostly too high, which misses, and is no better than guessing one value for all (rev-vdW-DF2 was 50% off, and misses). The worst was four times too high, in a perfect layer that left its fragments no free site, and 3 more layers gave no value. The 10 chances that a precursor reacts at a collision were 4.2 decades off, too high in 8, which misses, and is no better than guessing one value for all (rev-vdW-DF2 was 4.0 decades off, too high in 8, and misses). About half of those references are our estimates from the dose that saturates a face, whereas the calculation is for its best site. The 12 chances that H₂ or CH₄ reacts at a collision with a metal were 1.6 decades off, too high in 12, which passes (rev-vdW-DF2 was 1.0 decades off, too high in 10, and passes). The 43 full layers' densities were 27% off, which misses. On metals the outcome was right for 42 of 43 molecules that react on heating, and 18 of 27 that leave whole, which misses. Another 5 of its slowest cases hadn't ended. No rate was checked for a precursor of Mo, Ru or Hf, on a native oxide, or for any precursor on a layer.", "definitions": "Energies are electronic ones, in eV, with no zero-point term. A binding energy, a top and a reaction energy count from the surface and the molecule apart, and are negative where they lie lower. A reaction's top is its highest saddle, or what stands in for one, and its products may lie higher still. Its barrier is that top above the whole molecule's bound state, as it's given. No barrier was searched between that state and the gas or a path's start, so the desorption barrier is taken as the binding's size. A reaction's values are those of the site where its path was followed, and its product may lie lower at another. A table of the fastest reaction's rates takes each method's own fastest at each temperature. A star marks what is bound to the surface, and ·H a molecule or ligand that has taken up a hydrogen.", "rates": {"about": "Rates are by transition-state theory, from each named method's energies on r²SCAN+rVV10's structures, with a value for each temperature. The spread is the range of the methods' logarithms. rev-vdW-DF2 and optB88-vdW are close kin, so their agreement shows little. Gases are ideal, with their translation, rigid rotation, symmetry number and spin. Calculated vibrations are r²SCAN+rVV10's harmonic ones, of the whole molecule and of the surface's light atoms that it engages. A small imaginary one counts as real, and any under 50 cm⁻¹ is raised to that. Estimated vibrations come from a rule of ours, which turns a gas's rigid motions into soft vibrations and is fitted to calculated ones, so their prefactors are only typical ones. On 919 calculated states, most of them outside that fit, it misses the free energy's thermal part by 12% on average (about 13-fold in a rate at 280 °C), and by far more with bulky ligands, so it's shifted to match a like calculated state where there is one. Every site is taken to cover 0.2 nm², to match the calculated one, to ignore its neighbours and to trap each molecule that strikes it while it's empty. Desorption follows from that by detailed balance. “At once” marks a constant over kT/h, about 10¹³ s⁻¹, where this theory fails and no spread is given. A reaction's rate is how fast an unreacted site is converted for good, if that were its only reaction. A product can fall back until its by-product leaves, or until a further step uses it up, which is assumed to take a second. Only the time that a site spends unreacted is counted, so a rate can exceed that step's. An H atom that splits off an arriving molecule on a metal is assumed not to return. The rate includes the wait for a molecule, so it can't exceed the collisions, and methods that all reach that limit may still differ on the barrier. Tunnelling, other conformers and a weakly bound molecule's free gliding are left out, so the spread isn't the whole error. These are single steps on an ideal face, and not rates of growth.", "celsius": [150, 250, 350], "pressures_Pa": {"precursor": 10}}, "surfaces": {"Cu(111)": {"is": "bare Cu(111)", "work_function_eV": {"r²SCAN+rVV10": 4.93}}, "chlorinated cristobalite": {"is": "α-cristobalite SiO₂(101) with 4.9 Cl per nm²", "slab's_band_edges_from_the_vacuum_eV": {"r²SCAN+rVV10": {"highest_filled": -8.57, "lowest_empty": -1.79}, "HSE06-D3(BJ)": {"highest_filled": -9.26, "lowest_empty": -1.52}}}}, "precursor_on_the_clean_surfaces": {"Cu(111)": {"cell": "0.88 nm², 64 atoms before the gas, 4×4 k-points and 510 eV", "doubts": ["Some of these results are doubtful; see the notes after them."], "whole_molecule": {"held_by": "3 bonds between its N and the face's Cu and 3 bonds between its Hf and the face's Cu", "shortest_distances_Å": {"its N to the face's Cu": 2.24, "its Hf to the face's Cu": 3.09}, "its_most_stretched_bond": "Hf–N, by 4%", "bader_charge_of_the_bound_molecule_e": 0.0, "binding_energy_eV": {"r²SCAN+rVV10": -1.37, "rev-vdW-DF2": -0.8, "optB88-vdW": -1.01, "spread": "0.57 eV (42%)"}, "vibrations": "calculated", "desorption": {"log10_prefactor_per_second_at_250_C": 21.4, "log10_rate_constant_per_second": {"r²SCAN+rVV10": [5.9, 8.9, 10.8], "rev-vdW-DF2": [12.6, "at once", "at once"], "optB88-vdW": [10.1, 12.3, "at once"], "spread": [6.7, null, null]}}}, "fastest_reaction_by_r²SCAN+rVV10_at_250_C": {"equation": "HfCp(NMe₂)₃ → C₁₁H₂₂HfN₃* + H*, by C–H scission", "doubts": ["Some of these results are doubtful; see the notes after them."], "sort": "scission of one of its C–H bonds", "lengths_at_its_top_Å": {"C–H, parting": 1.83}, "bader_charge_of_the_gas's_atoms_at_its_end_e": 0.03, "barrier_eV": {"r²SCAN+rVV10": 0.72, "rev-vdW-DF2": 0.46, "optB88-vdW": 0.47, "spread": "0.26 eV (36%)"}, "top_eV": {"r²SCAN+rVV10": -0.64, "rev-vdW-DF2": -0.34, "optB88-vdW": -0.53, "spread": "0.30 eV (47%)"}, "reaction_energy_eV": {"r²SCAN+rVV10": -0.87, "rev-vdW-DF2": -0.5, "optB88-vdW": -0.7, "spread": "0.37 eV (43%)"}, "vibrations": "calculated", "log10_prefactor_per_second_at_250_C": 15.0, "notes_on_the_results": {"doubts": ["By r²SCAN+rVV10 at 250 °C its H could return within a second, so its rate holds only if that H is carried off."]}}, "log10_rate_of_the_fastest_reaction_per_site_per_second": {"r²SCAN+rVV10": [4.1, 3.9, 3.3], "rev-vdW-DF2": [2.5, 1.6, 0.9], "optB88-vdW": [4.0, 3.3, 2.5], "spread": [1.6, 2.3, 2.4]}, "other_reactions": [{"equation": "HfCp(NMe₂)₃ → Hf(C₅H₅)(NMe₂)₂* + NMe₂*", "doubts": ["Some of these results are doubtful; see the notes after them."], "r²SCAN+rVV10": {"top_eV": -0.77, "reaction_energy_eV": -1.3}, "notes_on_the_results": {"doubts": ["At 250 °C its product mostly falls back.", "On its path the molecule comes near its periodic image, so the values include that contact."]}}, {"equation": "HfCp(NMe₂)₃ → Hf(NMe₂)₃* + C₅H₅*", "doubts": ["Some of these results are doubtful; see the notes after them."], "r²SCAN+rVV10": {"top_eV": -0.23, "reaction_energy_eV": -1.75}, "notes_on_the_results": {"doubts": ["Another proposed path, which might be lower, came to nothing in DFT.", "On its path the molecule comes near its periodic image, so the values include that contact.", "Its reaction energy is that of a lower form of the product, to which no way was calculated."]}}], "notes_on_the_results": {"doubts": ["The bound molecule comes within 2.3 Å of its periodic image, so its energy includes that contact."]}}, "chlorinated cristobalite": {"cell": "1.63 nm², 104 atoms before the gas, 1×1 k-points and 540 eV", "whole_molecule": {"held_by": "no bond or hydrogen bond, going by distances", "shortest_distances_Å": {"its H to the face's Cl": 2.81}, "bader_charge_of_the_bound_molecule_e": 0.02, "binding_energy_eV": {"r²SCAN+rVV10": -0.62, "rev-vdW-DF2": -0.55, "optB88-vdW": -0.84, "HSE06-D3(BJ)": -0.71, "ωB97M-V": -0.73, "spread": "0.29 eV (47%)"}, "vibrations": "calculated", "desorption": {"log10_rate_constant_per_second": {"r²SCAN+rVV10": [12.2, "at once", "at once"], "rev-vdW-DF2": ["at once", "at once", "at once"], "optB88-vdW": [9.6, 11.2, 12.3], "HSE06-D3(BJ)": [11.1, 12.5, "at once"], "ωB97M-V": [10.9, 12.4, "at once"]}}}, "fastest_reaction_by_r²SCAN+rVV10_at_250_C": {"equation": "Cl* + HfCp(NMe₂)₃ → NMe₂* + Hf(C₅H₅)Cl(NMe₂)₂", "doubts": ["Some of these results are doubtful; see the notes after them."], "sort": "a swap of its NMe₂ for the face's Cl", "lengths_at_its_top_Å": {"Si–N, forming": 2.81}, "barrier_eV": {"r²SCAN+rVV10": 0.87, "rev-vdW-DF2": 0.94, "optB88-vdW": 0.91, "HSE06-D3(BJ)": 0.94, "ωB97M-V": 0.81, "spread": "0.13 eV (15%)"}, "top_eV": {"r²SCAN+rVV10": 0.25, "rev-vdW-DF2": 0.38, "optB88-vdW": 0.07, "HSE06-D3(BJ)": 0.22, "ωB97M-V": 0.08, "spread": "0.31 eV (124%)"}, "reaction_energy_with_the_by_product_in_the_gas_eV": {"r²SCAN+rVV10": -1.1, "rev-vdW-DF2": -1.01, "optB88-vdW": -1.06, "HSE06-D3(BJ)": -1.1, "ωB97M-V": -1.15, "spread": "0.14 eV (13%)"}, "desorption_barrier_of_the_by_product_eV": {"r²SCAN+rVV10": 0.44, "rev-vdW-DF2": 0.38, "optB88-vdW": 0.62, "HSE06-D3(BJ)": 0.52, "ωB97M-V": 0.53, "spread": "0.24 eV (55%)"}, "vibrations": "calculated", "log10_prefactor_per_second_at_250_C": 10.4, "notes_on_the_results": {"doubts": ["Its top is that of an earlier step, on the one way that DFT traced back from its path's start, and another way might be lower."]}}, "log10_rate_of_the_fastest_reaction_per_site_per_second": {"r²SCAN+rVV10": [-8.2, -7.4, -6.8], "rev-vdW-DF2": [-9.8, -8.7, -7.9], "optB88-vdW": [-6.1, -5.7, -5.4], "HSE06-D3(BJ)": [-7.9, -7.1, -6.6], "ωB97M-V": [-6.3, -5.8, -5.5], "spread": [3.7, 3.0, 2.5]}}}, "comparison": {"about": "These are calculated steps on ideal slabs, and no forecast of whether or where a film grows, even where the methods agree. A rule that we built on such steps called 22 of 50 published cases of selective deposition rightly (44%), where always saying “no selectivity” gets 25. What follows comes from the same states as the rates above. The precursor's uptake is how often an empty site gains it for at least a second. Where the bound molecule stays that long, every collision is assumed to count, less any that a calculated saddle before that state turns back. Otherwise it's the collisions times the chance of its likeliest reaction that leaves its central atom there. It has a range where a product can fall back or carry that atom off, or where the whole molecule, if it ignored its neighbours, would fill most sites but leaves within a second, as the further step that uses that state up takes a second or no time. Where r²SCAN+rVV10 has a by-product leave within that second, its calculated exit is the further step, and gives no range.", "at_250_C": "By r²SCAN+rVV10, on Cu(111) the precursor is taken up by reacting (HfCp(NMe₂)₃ → C₁₁H₂₂HfN₃* + H*, by C–H scission), at about 10^4 s⁻¹. On Cu(111) that holds only if the H that it loses doesn't return, which is unlikely unless it reacts further, as the step is uphill in free energy even with that H gone as H₂. On chlorinated cristobalite the precursor soon desorbs, and has no reaction, as far as our few DFT runs show, that leaves its central atom there."}, "run_times": {"about": "Measured hours of all the calculations that this pair draws on, most of which other records share. A card is a GPU.", "programs": ["dft", "dft", "PET-MAD-S 1.6.0", "dft-python", "simple-dftd3 1.7"], "r²SCAN+rVV10": {"core_hours": 1027.73}, "rev-vdW-DF2": {"core_hours": 48.55}, "optB88-vdW": {"core_hours": 42.88}, "HSE06-D3(BJ)": {"core_hours": 10.3}, "ωB97M-V": {"core_hours": 38.37, "card_hours": 0.01}, "searches, and other runs": {"core_hours": 282.59, "card_hours": 0.08}}}